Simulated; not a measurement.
{"formula": "Fe6AlGe", "space_group": "P4/mmm", "property": "phonon-limited electrical resistivity", "method": {"name": "Harmonic phonons and their coupling to each spin's electrons by linear response in PBEsol, without spin–orbit coupling, and then the Boltzmann equation with the spins held in the ground state's order, whose result our own script scales to the converged plasma energies", "program": "dft", "known_error": "It leaves out magnons and disorder of the spins, and in our tests it gave 0.24 to 0.79 times the measured resistivities of seven magnets that are ordered at 300 K, and Fe's current a polarisation of 21%, against 77% measured in a film (arXiv:2412.20531)."}, "notes": ["The mesh of phonons stands for a supercell 12 Å wide.", "The resistivity that is given without an axis is the inverse of the conductivity's mean over directions, any mean free path is a mean too, and each plasma energy a root mean square.", "The current is shared between the spins by Ziman's formula, as if only phonons scattered, and no collision flipped a spin.", "Magnons and disorder of the spins are left out. They add to the resistivity and mix the two spins' currents, the more so the nearer the ordering temperature is, which isn't calculated here.", "A magnet's phonons are interpolated plainly, with no correction from the mesh for the Fermi surface, which can put λ a fifth or more off.", "These numbers are for spins that are held in order, which can itself make directions differ. If the real crystal orders only below 300 K, or not at all, then at 300 K its current isn't polarised, and any disordered moments may scatter more than the phonons do.", "It's in PBEsol since we don't run r²SCAN's linear response on magnets.", "The remaining notes are on the crystal's structure and ground state.", "r²SCAN puts the magnetic metals Cr, Fe and Co too low in energy beside many of their compounds, so one that has been made can seem unstable, most of all where that element is among its competing phases.", "r²SCAN can give a metal moments that are too large, or that the real one lacks, and can choose the wrong order."], "caution": "Some of these results are doubtful; see the notes after them.", "values": {"resistivity_300K_microohm_cm": 18, "resistivity_by_axis_300K_microohm_cm": {"a": 18, "c": 18}, "current_weighted_mean_free_path_300K_nm": 23, "currents_spin_polarisation_towards_the_majority_percent": 40, "carriers_by_spin": {"majority": {"plasma_energy_eV": 1.6, "states_at_fermi_level_per_eV_per_atom": 0.07, "electron_phonon_coupling_lambda": 0.056, "transport_electron_phonon_coupling": 0.06}, "minority": {"plasma_energy_eV": 2.7, "states_at_fermi_level_per_eV_per_atom": 0.39, "electron_phonon_coupling_lambda": 0.38, "transport_electron_phonon_coupling": 0.38}}}, "structure": {"cell": {"a": 3.646, "c": 7.302}, "sites": [["Fe", "1a", 0, 0, 0], ["Fe", "1b", 0, 0, 0.5], ["Fe", "4i", 0, 0.5, 0.2503], ["Al", "1c", 0.5, 0.5, 0], ["Ge", "1d", 0.5, 0.5, 0.5]], "relaxed_in": "r²SCAN", "starting_structure": "a calculated one, made by putting other elements into a structure from the Materials Project or the Crystallography Open Database and relaxing it with the learned potential PET-OMat"}, "ground_state": {"method": "r²SCAN", "program": "dft", "energy_above_hull_meV_per_atom": 5, "magnetic_order": "ferromagnetic"}, "notes_on_the_results": {"notes": ["The values aren't for the structure given, but for the one to which it relaxes again in PBEsol, where its volume is 4.3% smaller. The moments within its atoms' spheres are 15% below the ground state's, and its net moment is 13.22 μB per formula unit, against the ground state's 14.74.", "Any mean free path isn't scaled to the converged plasma energies, and its convergence wasn't checked. With an eighth of the points on the mesh for the Fermi surface, the resistivity differs by up to 1%. For any spin that carries much of the current, the full mesh's density of states is within 3% of the converged one. The phonons' own mesh wasn't refined. At q = (0, 0, 0.5), q = (0.5, 0, 0.5) and q = (0.5, 0.5, 0.5) in the reciprocal axes of the cell that is given, where a distortion would double the primitive cell, the phonons are merely interpolated, so an instability there could be missed."]}, "run_times": {"this_property": ["PBEsol single point, 2 runs (8 atoms, spin-polarised): 3 s (100 k-points) and 27 s (968 k-points) on 4 vCPUs.", "PBEsol relaxation (8 atoms, 384 k-points, spin-polarised, 6 steps): 28 s on 4 vCPUs (Intel Xeon).", "PBEsol DFPT electron–phonon coupling with its ground state and Boltzmann resistivity (8 atoms, 432 k-points, 16-point q-mesh, 8,192-point fine k- and q-mesh, spin-polarised): 39 min on 60 vCPUs (Intel Xeon).", "Together these used 39 vCPU-hours."]}}